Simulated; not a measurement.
{"material": "amorphous SiO₂/largely crystalline HfO₂ with an oxide layer of 50% Sr and 50% Ta", "family": "dipole layers between amorphous silica and largely crystalline hafnia", "design": {"dopant": "Ta", "codopant": "Sr", "share": 50}, "added_cations_1e14_per_cm2": {"Sr": 3.63, "Ta": 3.63}, "method": "Learned potentials made this structure. NEP89 quenched the two films, and PET-MAD relaxed them, and then, with every mass set to 25 u, melted the middle of the stack at 5000 K, held it at 3200 K for 4.5 ps, cooled it to 1400 K in 9 ps and then to 100 K, and relaxed it. r²SCAN at 500 eV (PAW, Γ point, dipole correction) then relaxed it for up to 12 steps, towards 0.12 eV/Å. Atoms tagged 0 stayed where the potentials put them, and those tagged 2 moved as one body. The undoped stacks' and crystalline oxides' values were calculated beforehand in the DFT code, with the same PAW files. A threshold shift is the vacuum step of a blank, which is the same stack with a layer of HfO₂, less this stack's.", "check_against_measurements": "This method missed its check: for six elements, differences between mean shifts were 0.32 V off, where 0.25 was allowed and predicting no change gives 0.44. That supports a large change's direction, and not its size. The other quantities are unchecked. Measured with Sr alone, in other stacks: the most negative of five caps of unknown dose (Kirsch et al., Applied Physics Letters, 2008), whose shifts were 0.25 to 0.6 V in size (Sivasubramani et al., VLSI Symposium 2007).", "limits": "There is no silicon channel, gate metal or fixed charge, and the layer was put at the interface by hand. The potentials have no explicit long-range electrostatics. PET-MAD's energies favour large dipoles more than r²SCAN's do, so it probably exaggerates differences between layers. The slab's free faces can set its gap. The melt's height is fixed by an assumed volume for each oxide, which the added thickness mostly repeats.", "note": "This is one small glass. Its step scatters from glass to glass by 0.6 to 1.2 V, depending on the layer, so only the mean of many is a prediction. A state's shares are as the DFT code divides it among the atoms, and another division would give other shares.", "zero_of_the_shifts": "The blank only adds HfO₂ to HfO₂, which should shift nothing, yet its vacuum step lies 0.26 ± 0.05 V from that of the stack with no layer, for an unknown cause. So the zero of these shifts is unsure by about that much, and those from the blank were mostly more negative than the measured ones.", "threshold_shift_of_all_cells_V": {"mean": -0.627, "standard_error": 0.074, "cells": 128, "mean_from_the_stack_with_no_layer": -0.362}, "r2SCAN": {"vacuum_step_hafnia_less_silica_eV": -1.224, "slab_gap_eV": 3.862, "highest_filled_state_shares": {"O": 0.95, "Si": 0.04, "Hf": 0.0, "Sr": 0.01, "Ta": 0.0}, "lowest_empty_state_shares": {"O": 0.35, "Si": 0.01, "Hf": 0.11, "Sr": 0.01, "Ta": 0.52}, "threshold_shift_V": 0.457, "largest_force_left_eV_per_angstrom": 0.109, "dopants": {"Sr": {"effective_coordination_number": 5.81, "oxygen_bond_angstrom": 2.595, "share_of_its_oxygens_on_Si": 0.9, "share_of_its_oxygens_on_Hf": 0.14}, "Ta": {"effective_coordination_number": 4.88, "oxygen_bond_angstrom": 1.938, "share_of_its_oxygens_on_Si": 0.21, "share_of_its_oxygens_on_Hf": 0.74}}, "Si_O_Si_bridges": 40, "oxygens_on_one_Si": 16, "O_O_bonds": 0}, "structure_from_the_learned_potentials": {"cell_angstrom": [10.5, 10.5, 30.0], "elements": "O Si Si O O Si Si O O Si O O O O O O Si Si O O O O O Si O O O O O Si O O Si Si Si O O O O O Si O Si O O Si O Si O O O O O O Si Si Si O Si O Si O O O O O Si Si Si O O O O O Hf O O O O O Hf O Hf O Hf O O O O Hf O O O O O Hf O Hf Hf O Hf O O Hf Hf O O O O Hf O O Hf O O Hf Hf O Hf Hf O Hf Hf O O O Hf O O O O Hf O Hf O O Hf Hf O O O O O O O Sr O O Ta O O O O O O O Sr O Ta O Sr Ta Sr O Ta O", "tags": "1000100101101101111100110000111110100111001011001001100111001011001001112222122121212212112222211222212112121122122112121111112121122112221111111111111111111111111111", "positions_angstrom": [[6.484, 2.305, 13.157], [0.858, 0.258, 6.805], [0.683, 7.931, 6.457], [0.767, 7.976, 8.087], [0.511, 1.803, 13.261], [5.648, 7.048, 6.712], [1.409, 3.101, 6.87], [0.835, 4.338, 12.676], [6.904, 7.275, 5.66], [5.928, 0.855, 13.493], [10.242, 9.811, 12.459], [8.52, 2.298, 8.333], [3.844, 5.31, 14.646], [6.861, 10.236, 14.228], [2.857, 6.079, 8.177], [0.511, 8.798, 16.438], [0.576, 5.611, 11.687], [3.84, 4.131, 15.762], [6.309, 9.48, 9.737], [1.1, 5.392, 10.153], [10.346, 3.455, 6.612], [1.143, 9.414, 5.923], [2.746, 2.977, 15.673], [9.204, 9.397, 11.305], [4.306, 6.373, 6.056], [8.108, 4.556, 7.111], [7.948, 8.412, 7.744], [8.141, 2.042, 5.86], [8.339, 8.014, 11.473], [7.811, 2.693, 9.768], [6.828, 5.912, 11.843], [3.334, 4.026, 9.933], [2.625, 7.689, 11.447], [8.178, 8.204, 6.123], [6.617, 0.234, 10.731], [1.36, 10.481, 8.328], [1.685, 6.778, 5.929], [5.611, 0.067, 11.995], [1.993, 8.792, 10.349], [8.632, 6.747, 18.159], [8.206, 0.493, 6.413], [6.148, 6.028, 7.86], [1.52, 2.864, 12.45], [6.993, 0.261, 7.508], [9.479, 5.746, 11.784], [0.116, 0.272, 13.731], [1.627, 2.932, 8.457], [8.802, 3.104, 6.936], [9.977, 9.374, 9.899], [5.395, 8.51, 7.441], [6.852, 3.969, 9.362], [8.65, 2.999, 11.05], [3.423, 6.496, 10.648], [9.749, 0.4, 6.927], [2.838, 5.842, 6.583], [2.502, 2.548, 9.772], [8.152, 6.39, 11.088], [6.853, 4.868, 17.05], [6.639, 9.308, 8.176], [1.596, 1.596, 6.237], [1.829, 9.258, 15.645], [2.412, 4.269, 6.297], [8.105, 0.062, 11.316], [6.549, 1.658, 10.042], [9.667, 7.594, 5.934], [8.064, 9.692, 5.418], [2.654, 5.472, 9.651], [0.899, 9.18, 9.178], [7.376, 5.182, 8.428], [8.228, 6.128, 9.472], [1.305, 2.416, 10.894], [3.545, 1.404, 9.961], [4.641, 6.616, 22.77], [4.311, 8.365, 24.581], [3.162, 10.116, 24.155], [7.12, 4.866, 24.535], [5.2, 3.239, 15.884], [9.564, 8.369, 24.578], [7.162, 10.119, 22.576], [8.888, 0.185, 17.808], [0.499, 1.366, 23.049], [0.743, 7.185, 18.74], [5.755, 4.865, 23.057], [5.835, 4.805, 20.877], [3.165, 3.115, 24.153], [1.868, 4.871, 24.531], [0.503, 2.699, 18.768], [7.168, 6.61, 22.574], [3.67, 8.411, 12.376], [7.346, 10.053, 20.519], [4.638, 3.116, 22.762], [4.637, 10.119, 22.771], [9.89, 6.619, 22.766], [1.866, 1.366, 24.521], [9.563, 4.871, 24.582], [1.796, 10.222, 20.494], [3.507, 9.773, 19.587], [8.418, 6.616, 24.158], [5.754, 1.368, 23.06], [9.561, 1.362, 24.577], [8.417, 3.117, 24.164], [3.65, 1.852, 17.959], [1.913, 3.12, 22.569], [1.687, 3.12, 20.387], [7.658, 6.663, 20.19], [7.169, 3.116, 22.577], [0.53, 1.355, 20.917], [9.889, 3.12, 22.773], [8.514, 1.284, 20.537], [7.888, 0.065, 15.967], [9.883, 10.116, 22.76], [7.122, 8.366, 24.527], [7.264, 3.2, 20.393], [1.913, 10.113, 22.568], [1.918, 6.616, 22.569], [4.598, 1.136, 19.428], [4.76, 5.032, 19.161], [4.308, 1.37, 24.581], [4.863, 8.326, 19.246], [3.165, 6.615, 24.156], [0.734, 4.864, 20.948], [3.927, 1.362, 16.074], [1.706, 6.543, 20.304], [3.068, 2.769, 12.731], [8.365, 4.85, 20.357], [4.293, 7.924, 17.39], [0.504, 4.87, 23.054], [6.13, 1.073, 16.744], [1.87, 8.368, 24.526], [2.976, 4.426, 19.686], [1.094, 8.378, 21.004], [8.417, 10.115, 24.157], [7.119, 1.37, 24.536], [9.876, 8.479, 18.054], [6.122, 8.332, 20.942], [4.31, 4.862, 24.576], [0.503, 8.37, 23.05], [5.751, 8.367, 23.057], [4.479, 0.746, 14.187], [6.012, 1.389, 20.951], [3.673, 6.829, 19.907], [8.607, 8.558, 19.99], [3.906, 5.23, 17.079], [6.015, 10.078, 19.026], [0.4, 10.181, 19.028], [3.09, 0.279, 12.049], [8.588, 5.982, 15.203], [5.71, 3.14, 18.934], [9.774, 1.34, 19.082], [3.043, 1.542, 20.616], [6.117, 6.653, 18.89], [2.714, 7.929, 15.181], [1.48, 10.053, 14.237], [8.114, 2.458, 15.735], [8.04, 8.595, 16.488], [1.338, 6.964, 12.175], [5.146, 3.804, 11.687], [9.49, 0.338, 14.831], [7.588, 6.609, 16.496], [5.883, 7.132, 15.338], [6.023, 8.031, 12.945], [6.905, 2.938, 16.995], [8.676, 3.519, 13.375], [2.8, 10.265, 16.418], [4.094, 6.879, 15.881], [8.184, 2.648, 18.504]]}, "structure_after_r2SCAN": {"cell_angstrom": [10.5, 10.5, 30.0], "elements": "O Si Si O O Si Si O O Si O O O O O O Si Si O O O O O Si O O O O O Si O O Si Si Si O O O O O Si O Si O O Si O Si O O O O O O Si Si Si O Si O Si O O O O O Si Si Si O O O O O Hf O O O O O Hf O Hf O Hf O O O O Hf O O O O O Hf O Hf Hf O Hf O O Hf Hf O O O O Hf O O Hf O O Hf Hf O Hf Hf O Hf Hf O O O Hf O O O O Hf O Hf O O Hf Hf O O O O O O O Sr O O Ta O O O O O O O Sr O Ta O Sr Ta Sr O Ta O", "tags": "1000100101101101111100110000111110100111001011001001100111001011001001112222122121212212112222211222212112121122122112121111112121122112221111111111111111111111111111", "positions_angstrom": [[6.556, 2.294, 13.146], [0.858, 0.258, 6.805], [0.683, 7.931, 6.457], [0.767, 7.976, 8.087], [0.579, 1.83, 13.223], [5.648, 7.048, 6.712], [1.409, 3.101, 6.87], [0.882, 4.356, 12.672], [6.904, 7.275, 5.66], [5.955, 0.864, 13.489], [10.283, 9.826, 12.436], [8.52, 2.298, 8.333], [3.953, 5.47, 14.623], [6.861, 10.249, 14.253], [2.857, 6.079, 8.177], [0.564, 8.969, 16.467], [0.598, 5.626, 11.692], [3.906, 4.291, 15.735], [6.324, 9.478, 9.743], [1.121, 5.397, 10.16], [10.346, 3.455, 6.612], [1.143, 9.414, 5.923], [2.819, 3.132, 15.623], [9.229, 9.397, 11.301], [4.306, 6.373, 6.056], [8.108, 4.556, 7.111], [7.948, 8.412, 7.744], [8.141, 2.042, 5.86], [8.385, 8.004, 11.469], [7.825, 2.698, 9.762], [6.838, 5.927, 11.814], [3.366, 4.047, 9.909], [2.634, 7.712, 11.446], [8.178, 8.204, 6.123], [6.637, 0.233, 10.733], [1.36, 10.481, 8.328], [1.685, 6.778, 5.929], [5.634, 0.073, 11.999], [1.991, 8.805, 10.35], [8.613, 6.926, 18.18], [8.206, 0.493, 6.413], [6.148, 6.028, 7.86], [1.59, 2.898, 12.432], [6.993, 0.261, 7.508], [9.498, 5.728, 11.779], [0.15, 0.309, 13.693], [1.627, 2.932, 8.457], [8.802, 3.104, 6.936], [9.974, 9.384, 9.883], [5.395, 8.51, 7.441], [6.852, 3.969, 9.362], [8.679, 3.011, 11.028], [3.433, 6.522, 10.646], [9.749, 0.4, 6.927], [2.838, 5.842, 6.583], [2.545, 2.57, 9.747], [8.181, 6.382, 11.08], [6.977, 5.016, 16.93], [6.639, 9.308, 8.176], [1.596, 1.596, 6.237], [1.884, 9.384, 15.658], [2.412, 4.269, 6.297], [8.117, 0.049, 11.329], [6.572, 1.66, 10.05], [9.667, 7.594, 5.934], [8.064, 9.692, 5.418], [2.672, 5.49, 9.655], [0.899, 9.18, 9.178], [7.376, 5.182, 8.428], [8.246, 6.119, 9.463], [1.365, 2.438, 10.884], [3.596, 1.428, 9.926], [4.612, 6.775, 22.783], [4.282, 8.524, 24.594], [3.134, 10.275, 24.168], [7.091, 5.025, 24.547], [5.267, 3.398, 15.851], [9.535, 8.528, 24.591], [7.134, 10.278, 22.588], [8.902, 0.355, 17.791], [0.47, 1.525, 23.061], [0.716, 7.35, 18.761], [5.726, 5.024, 23.069], [5.741, 4.894, 20.909], [3.136, 3.275, 24.165], [1.839, 5.03, 24.544], [0.474, 2.867, 18.77], [7.14, 6.769, 22.586], [3.681, 8.442, 12.368], [7.309, 10.219, 20.53], [4.61, 3.275, 22.775], [4.608, 10.278, 22.783], [9.861, 6.779, 22.778], [1.837, 1.525, 24.534], [9.534, 5.03, 24.594], [1.762, 10.37, 20.506], [3.486, 9.918, 19.627], [8.39, 6.775, 24.171], [5.725, 1.527, 23.072], [9.532, 1.521, 24.589], [8.388, 3.276, 24.176], [3.704, 2.006, 17.931], [1.884, 3.279, 22.581], [1.635, 3.294, 20.395], [7.655, 6.857, 20.161], [7.14, 3.276, 22.59], [0.487, 1.514, 20.92], [9.86, 3.279, 22.786], [8.483, 1.428, 20.539], [7.914, 0.231, 15.948], [9.854, 10.275, 22.773], [7.093, 8.525, 24.54], [7.225, 3.363, 20.401], [1.884, 10.272, 22.581], [1.889, 6.775, 22.581], [4.556, 1.276, 19.446], [4.713, 5.18, 19.2], [4.279, 1.53, 24.594], [4.841, 8.469, 19.256], [3.136, 6.774, 24.169], [0.686, 5.026, 20.961], [3.996, 1.512, 16.051], [1.672, 6.697, 20.309], [3.143, 2.825, 12.693], [8.293, 5.023, 20.378], [4.365, 8.07, 17.386], [0.475, 5.029, 23.067], [6.156, 1.22, 16.7], [1.841, 8.527, 24.538], [2.902, 4.601, 19.663], [1.058, 8.536, 21.019], [8.388, 10.274, 24.17], [7.09, 1.529, 24.549], [9.872, 8.666, 18.046], [6.121, 8.477, 20.939], [4.281, 5.021, 24.588], [0.474, 8.529, 23.063], [5.722, 8.526, 23.069], [4.497, 0.821, 14.165], [5.971, 1.564, 20.951], [3.642, 6.994, 19.916], [8.594, 8.762, 19.987], [3.963, 5.377, 17.06], [5.986, 10.234, 19.03], [0.388, 10.338, 19.036], [3.119, 0.303, 12.022], [8.741, 6.233, 15.171], [5.73, 3.337, 18.883], [9.761, 1.501, 19.095], [2.988, 1.712, 20.59], [6.091, 6.762, 18.912], [2.756, 8.047, 15.209], [1.508, 10.11, 14.224], [8.175, 2.527, 15.769], [8.132, 8.766, 16.496], [1.352, 6.982, 12.178], [5.24, 3.78, 11.623], [9.487, 0.443, 14.745], [7.676, 6.78, 16.441], [5.967, 7.298, 15.332], [6.047, 8.045, 12.898], [6.944, 3.1, 16.993], [8.781, 3.427, 13.366], [2.856, 10.419, 16.389], [4.172, 7.03, 15.872], [8.183, 2.814, 18.526]]}, "run_times": ["melt and quench of 2 cells with the learned potential PET-MAD, 64 runs (166 atoms): 3,141 to 6,192 s each on 4 vCPUs (AMD EPYC).", "r²SCAN relaxation, 128 runs (166 atoms): 117 to 1,399 s each on 16 vCPUs (AMD EPYC, Intel Xeon).", "HSE06 single point, 4 runs (166 atoms): 472 to 750 s each on 16 vCPUs (AMD EPYC, Intel Xeon)."]}